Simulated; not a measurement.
{"material": "amorphous In₄₇Hf₂₇Sn₁₉W₇ oxide", "nominal_atomic_percent": {"Hf": 9.52, "In": 16.58, "O": 64.73, "Sn": 6.7, "W": 2.47}, "how_its_cells_were_made": "The learned potential PET-MAD-S 1.6 cooled 6 melts of about 99 atoms (starting temperature 3600 to 4400 K) at 79 to 96 K/ps, with its pressure corrected to DFT's, to 45% of their starting temperature, and then to 300 K in a few ps. VASP, in r²SCAN+rVV10 without spin, then relaxed each glass's atoms and volume at 0 K. Springs kept the hot anions from pairing. So fast a quench leaves more disorder than a real glass has, and the composition may really crystallise or unmix.", "cell": "Number 5 of 6. One cell's values scatter about the glass's.", "atoms_in_the_cell": {"Hf": 10, "In": 18, "O": 67, "Sn": 7, "W": 2}, "structure": {"method": "A learned potential's quench, last relaxed in r²SCAN+rVV10 by our DFT code.", "cubic_cell_side_angstrom": 11.054, "positions_angstrom": {"Hf": [[4.38, 1.56, 9.84], [1.9, 1.63, 0.82], [1.06, 1.27, 4.45], [10.49, 3.29, 2.22], [4.3, 4.66, 0.66], [1.0, 3.87, 9.59], [3.64, 10.04, 4.57], [1.51, 4.76, 6.5], [6.73, 3.56, 8.63], [1.85, 1.08, 7.71]], "In": [[6.79, 9.71, 6.34], [6.7, 7.31, 9.05], [0.85, 8.64, 6.39], [9.18, 5.54, 9.74], [1.36, 6.55, 0.99], [6.76, 9.62, 2.59], [2.54, 4.45, 3.56], [4.08, 9.5, 8.12], [9.27, 3.45, 5.81], [4.41, 1.5, 2.52], [1.27, 9.45, 2.54], [8.55, 6.45, 6.43], [4.68, 1.74, 6.17], [9.32, 11.0, 1.52], [3.48, 9.29, 0.01], [9.41, 7.76, 0.83], [10.83, 6.28, 4.07], [6.88, 10.67, 9.9]], "O": [[7.67, 3.25, 4.43], [5.42, 5.22, 4.71], [3.15, 3.21, 1.84], [10.6, 5.08, 6.05], [7.84, 6.96, 10.8], [4.69, 9.87, 6.23], [5.33, 10.85, 3.56], [7.94, 4.39, 7.2], [4.95, 3.43, 10.32], [10.46, 2.63, 4.25], [2.29, 10.44, 8.83], [5.0, 2.4, 4.25], [1.68, 8.06, 10.22], [7.75, 3.95, 10.35], [8.26, 0.16, 3.48], [8.79, 7.02, 8.33], [2.76, 0.68, 5.74], [4.27, 8.23, 3.81], [1.76, 5.96, 4.89], [5.99, 4.31, 1.85], [2.31, 2.11, 9.88], [1.81, 9.24, 4.65], [10.19, 9.62, 0.1], [1.98, 3.13, 5.03], [0.62, 3.22, 0.46], [1.1, 5.63, 8.37], [8.67, 4.37, 2.17], [3.5, 5.82, 2.38], [2.62, 0.26, 3.17], [5.3, 3.44, 7.16], [3.39, 5.52, 7.25], [7.38, 8.88, 4.58], [4.73, 10.51, 9.94], [9.22, 1.85, 7.15], [8.65, 5.88, 4.43], [10.8, 10.61, 3.46], [6.6, 0.8, 5.98], [2.52, 8.1, 7.39], [0.12, 7.64, 2.39], [4.33, 7.83, 9.4], [10.22, 3.88, 9.17], [6.38, 1.59, 9.28], [8.69, 10.9, 8.92], [9.01, 10.27, 6.24], [0.62, 4.93, 2.59], [4.86, 6.53, 0.52], [6.37, 6.87, 2.73], [2.51, 5.31, 10.6], [1.58, 10.6, 0.51], [3.88, 1.15, 7.95], [3.84, 0.97, 0.65], [10.24, 7.96, 5.3], [6.47, 7.11, 6.73], [7.46, 10.44, 0.74], [10.82, 9.44, 7.98], [5.15, 8.93, 1.38], [9.22, 1.99, 1.16], [5.89, 5.41, 8.71], [10.59, 6.2, 0.08], [0.11, 0.72, 8.91], [0.7, 1.69, 2.43], [2.73, 8.16, 1.62], [8.81, 8.92, 2.42], [1.43, 3.06, 7.67], [0.35, 0.54, 6.29], [6.51, 1.71, 2.03], [6.47, 9.32, 8.35]], "Sn": [[9.28, 9.53, 4.33], [2.7, 6.74, 8.88], [7.04, 5.02, 3.53], [7.51, 3.13, 1.05], [6.87, 1.45, 4.1], [0.61, 9.79, 9.81], [5.32, 5.45, 6.67]], "W": [[9.8, 0.24, 7.63], [4.7, 7.34, 2.26]]}}, "density": {"method": "The volume that VASP's r²SCAN+rVV10 gave after the learned potential's quench.", "known_error": "It was 4% from the measured density (root mean square) in 45 oxide glasses and dense films.", "g_per_cm3": 7.53}, "thermal_conductivity": {"method": "Calculated by the harmonic theory of Allen and Feldman, in r²SCAN+rVV10 without spin, by our plane-wave PAW DFT code. That relaxed the cell's atoms again at its volume, to 0.003 eV/Å, and found its force constants by perturbation theory, at 500 eV and Γ. They were interpolated to 4×4×4 wavevectors, with the long-ranged forces of the Born charges. A mode's diffusivity sums its couplings to the others by the heat flux, and we gave that sum's delta function a Gaussian's standard deviation of 1 meV, which is four spacings of the lower half of the modes. The modes have Bose–Einstein statistics, and the structure is frozen at every temperature. Anharmonicity, the long free paths of sound waves, any electrons' heat and a film's interfaces are left out.", "known_error": "It usually reads low, and it failed its check on films. For about 55 bulk oxide glasses at room temperature, it gave a median 0.8 of the measured value, and 0.65 to 1.1 for eight in ten. About a quarter of those were measured as diffusivities, which we multiplied by our own heat capacities. For 19 oxide and nitride films the median was 0.8 too, but that range was 0.5 to 1.6, and it predicted the changes between one laboratory's films no better than assuming none. In–Zn and In–Ga–Zn oxides read 0.45 to 0.75, and no oxide of Hf or Zr could be checked. Other temperatures are nearly unchecked, and the cold values can be much lower still, as Si₃N₄'s was at 100 K.", "at_300_k_w_per_m_k": 0.75, "along_x_y_and_z_at_300_k_w_per_m_k": [0.777, 0.681, 0.792], "by_temperature_w_per_m_k": {"100 K": 0.402, "150 K": 0.537, "200 K": 0.634, "250 K": 0.702, "300 K": 0.75, "400 K": 0.809, "500 K": 0.841, "600 K": 0.86}}, "dielectric_response": {"method": "Perturbation theory in r²SCAN+rVV10 by our DFT code, on a shifted 2×2×2 mesh, with the ions' part from the harmonic modes at Γ. One soft mode can dominate that part in a cell.", "known_error": "These weren't themselves checked against measurements. In 356 oxide cells both constants were a median 2% above those of a method in VASP, whose static constant erred by about 25% against measured oxides. That one was 1.6 to 1.8 times too high for five of nine films with much La or Zr, and only 0.4 to 0.6 of the four highest measured constants, those of Nb₂O₅, SrTa₂O₆, LaLuO₃ and a bismuth borate.", "electronic_dielectric_constant": 4.36, "static_dielectric_constant": 17.1, "mean_born_charges_e": {"Hf": 4.93, "In": 3.36, "O": -2.25, "Sn": 4.08, "W": 6.29}}, "run_times": ["r²SCAN+rVV10 relaxation, perturbation theory with a field and Allen–Feldman sums in our DFT code (104 atoms): 876 s on 16 vCPUs (AMD EPYC)."]}